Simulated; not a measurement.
{"formula": "Hf5NiRu4", "space_group": "P4/mmm", "property": "electric field gradients and quadrupole couplings", "method": {"name": "r²SCAN", "program": "dft", "known_error": "In our tests on 74 crystals, none a known magnet or with a U, 83 quadrupole couplings lay typically 10% from the measured ones, but small ones can be far off, and in four salts with nearly degenerate d orbitals Fe's Mössbauer splittings were mostly 1.6 to 3 times too large."}, "notes": ["Spin–orbit coupling is left out, which can move the gradients at and beside Hf. In our tests it moved some heavy elements' by next to nothing, and Bi's in Bi₂Se₃ by over half.", "The gradients are those of the magnetic state, whose order, uneven filling of the orbitals or slight distortion can give a site a gradient or an asymmetry that the structure's symmetry forbids.", "The remaining notes are on the crystal's structure and ground state.", "r²SCAN can give a metal moments that are too large, or that the real one lacks, and can choose the wrong order."], "caution": "Some of these results are doubtful; see the notes after them.", "structure": {"cell": {"a": 3.225, "c": 16.042}, "sites": [["Hf", "1a", 0, 0, 0], ["Hf", "2g", 0, 0, 0.2017], ["Hf", "2g", 0, 0, 0.4033], ["Ni", "1d", 0.5, 0.5, 0.5], ["Ru", "2h", 0.5, 0.5, 0.101], ["Ru", "2h", 0.5, 0.5, 0.3029]], "relaxed_in": "r²SCAN", "starting_structure": "a calculated one from the Alexandria database"}, "values": {"sites": null}, "ground_state": {"method": "r²SCAN", "program": "dft", "energy_above_hull_meV_per_atom": 37, "magnetic_order": "antiferromagnetic"}, "notes_on_the_results": {"notes": ["The gradients are for atoms at rest. Vzz is the tensor's principal value of largest size, in 10²¹ V/m², and η its asymmetry. C_Q is the size of eQVzz/h, for ¹⁷⁷Hf, which has spin 7/2 and Q = +3370 mb (Stone, IAEA, INDC(NDS)-0833, 2021). A site's number counts its element's sites in the structure's order. None is given as a value, since a gradient at Hf didn't settle.", "The gradient at Hf1 didn't settle, since its Vzz of about −0.30 changes by 0.49 on a coarser mesh of k-points.", "The gradient at Hf2 didn't settle, since its Vzz of about −0.29 changes by 0.48 on a coarser mesh of k-points.", "The gradient at Hf3 didn't settle, since its Vzz of about +1.66 changes by 0.47 on a coarser mesh of k-points.", "Vzz at other sites: Ni +4.85, Ru1 +0.35, Ru2 +0.39.", "At another element's site that isn't called unsure, a coarser mesh of k-points may change the gradient by up to a quarter, or by 0.04 × 10²¹ V/m² where it is small."]}, "run_times": {"this_property": ["r²SCAN single point with electric field gradients, 2 runs (20 atoms, spin-polarised): 79 s (256 k-points) and 1.9 min (588 k-points) on 16 vCPUs (Intel Xeon)."]}}